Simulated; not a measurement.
{"formula": "MoCoB", "space_group": "Pnma", "property": "shifts of the vibrations at Γ with pressure", "method": {"name": "harmonic modes at Γ, from force constants by perturbation theory in r²SCAN, in cells with 2% less and more volume, with the shape and atoms relaxed", "program": "The DFT code, with our own scripts for the modes and their slopes", "known_error": "In our only test on a metal, Sb, the slope was nearly twice the measured one, while in 14 insulators without moments, half of 62 measured slopes, all under 10 cm⁻¹ per GPa, were met within 0.4."}, "notes": ["A Grüneisen parameter is −d ln ν/d ln V, and a slope is that times the frequency over the bulk modulus, both at zero pressure and 0 K.", "In our tests, two codes' Grüneisen parameters differed by up to 0.15 for lines above 170 cm⁻¹, and mostly by up to 0.4 for those from 90 to 150, and none under 90 was compared. For a line near 90 cm⁻¹ that pressure softens fast, they were −5.9 and −4.4.", "In our tests on 20 non-magnetic metals in r²SCAN, 1.5 times the k-points along each axis changed the highest line's Grüneisen parameter by 3% or less in 18, and by 10 and 14% in the other two.", "The k-points can move a metal's low modes far: in our tests a denser mesh raised one by half in one metal, and made a large imaginary one real in another.", "The remaining notes are on the crystal's structure and ground state.", "r²SCAN puts the magnetic metals Cr, Fe and Co too low in energy beside many of their compounds, so one that has been made can seem unstable, most of all where that element is among its competing phases."], "caution": "Some of these results are doubtful; see the notes after them.", "values": {"highest_mode_slope_cm-1_per_GPa": 3.1, "highest_mode_gruneisen_parameter": 1.7, "least_gruneisen_parameter_of_modes_from_50_cm-1": 1.49, "modes": [{"frequency_cm-1": 168, "symmetry": "Au", "allowed_in": "neither Raman nor infrared", "gruneisen_parameter": 2.2, "slope_cm-1_per_GPa": 1.1, "kinetic_energy_and_motion": "Mo 84%, Co 15%"}, {"frequency_cm-1": 185, "symmetry": "B3u", "allowed_in": "infrared", "gruneisen_parameter": 1.63, "slope_cm-1_per_GPa": 0.9, "kinetic_energy_and_motion": "Mo 72%, Co 28%"}, {"frequency_cm-1": 189, "symmetry": "B1u", "allowed_in": "infrared", "gruneisen_parameter": 1.55, "slope_cm-1_per_GPa": 0.9, "kinetic_energy_and_motion": "Co 61%, Mo 37%"}, {"frequency_cm-1": 191, "symmetry": "B1g", "allowed_in": "Raman", "gruneisen_parameter": 1.9, "slope_cm-1_per_GPa": 1.1, "kinetic_energy_and_motion": "Mo 98%"}, {"frequency_cm-1": 195, "symmetry": "B3g", "allowed_in": "Raman", "gruneisen_parameter": 2.28, "slope_cm-1_per_GPa": 1.4, "kinetic_energy_and_motion": "Mo 99%"}, {"frequency_cm-1": 198, "symmetry": "Au", "allowed_in": "neither Raman nor infrared", "gruneisen_parameter": 1.8, "slope_cm-1_per_GPa": 1.1, "kinetic_energy_and_motion": "Co 80%, Mo 16%"}, {"frequency_cm-1": 207, "symmetry": "Ag", "allowed_in": "Raman", "gruneisen_parameter": 1.49, "slope_cm-1_per_GPa": 0.9, "kinetic_energy_and_motion": "Mo 93%"}, {"frequency_cm-1": 218, "symmetry": "B2u", "allowed_in": "infrared", "gruneisen_parameter": 2.26, "slope_cm-1_per_GPa": 1.5, "kinetic_energy_and_motion": "Co 59%, Mo 40%"}, {"frequency_cm-1": 220, "symmetry": "B2g", "allowed_in": "Raman", "gruneisen_parameter": 1.64, "slope_cm-1_per_GPa": 1.1, "kinetic_energy_and_motion": "Mo 65%, Co 32%"}, {"frequency_cm-1": 232, "symmetry": "Ag", "allowed_in": "Raman", "gruneisen_parameter": 1.67, "slope_cm-1_per_GPa": 1.2, "kinetic_energy_and_motion": "Mo 93%"}, {"frequency_cm-1": 257, "symmetry": "Ag", "allowed_in": "Raman", "gruneisen_parameter": 1.72, "slope_cm-1_per_GPa": 1.4, "kinetic_energy_and_motion": "Co 94%"}, {"frequency_cm-1": 258, "symmetry": "B2g", "allowed_in": "Raman", "gruneisen_parameter": 2.01, "slope_cm-1_per_GPa": 1.6, "kinetic_energy_and_motion": "Mo 94%"}, {"frequency_cm-1": 269, "symmetry": "B1g", "allowed_in": "Raman", "gruneisen_parameter": 1.68, "slope_cm-1_per_GPa": 1.4, "kinetic_energy_and_motion": "Co 95%"}, {"frequency_cm-1": 273, "symmetry": "B3u", "allowed_in": "infrared", "gruneisen_parameter": 1.73, "slope_cm-1_per_GPa": 1.4, "kinetic_energy_and_motion": "Co 72%, Mo 27%"}, {"frequency_cm-1": 276, "symmetry": "B1u", "allowed_in": "infrared", "gruneisen_parameter": 1.94, "slope_cm-1_per_GPa": 1.6, "kinetic_energy_and_motion": "Mo 60%, Co 40%"}, {"frequency_cm-1": 285, "symmetry": "B3g", "allowed_in": "Raman", "gruneisen_parameter": 1.65, "slope_cm-1_per_GPa": 1.4, "kinetic_energy_and_motion": "Co 95%"}, {"frequency_cm-1": 286, "symmetry": "B1u", "allowed_in": "infrared", "gruneisen_parameter": 1.77, "slope_cm-1_per_GPa": 1.5, "kinetic_energy_and_motion": "Co 59%, Mo 40%"}, {"frequency_cm-1": 286, "symmetry": "B3u", "allowed_in": "infrared", "gruneisen_parameter": 1.78, "slope_cm-1_per_GPa": 1.6, "kinetic_energy_and_motion": "Co 59%, Mo 38%"}, {"frequency_cm-1": 292, "symmetry": "B2g", "allowed_in": "Raman", "gruneisen_parameter": 1.82, "slope_cm-1_per_GPa": 1.6, "kinetic_energy_and_motion": "Co 66%, Mo 32%"}, {"frequency_cm-1": 319, "symmetry": "Ag", "allowed_in": "Raman", "gruneisen_parameter": 1.59, "slope_cm-1_per_GPa": 1.6, "kinetic_energy_and_motion": "Co 94%"}, {"frequency_cm-1": 332, "symmetry": "B2g", "allowed_in": "Raman", "gruneisen_parameter": 1.57, "slope_cm-1_per_GPa": 1.6, "kinetic_energy_and_motion": "Co 94%"}, {"frequency_cm-1": 488, "symmetry": "B2g", "allowed_in": "Raman", "gruneisen_parameter": 2.01, "slope_cm-1_per_GPa": 3.0, "kinetic_energy_and_motion": "B 93%; stretches Co–B"}, {"frequency_cm-1": 489, "symmetry": "B3u", "allowed_in": "infrared", "gruneisen_parameter": 2.06, "slope_cm-1_per_GPa": 3.1, "kinetic_energy_and_motion": "B 92%; stretches Co–B"}, {"frequency_cm-1": 495, "symmetry": "B1u", "allowed_in": "infrared", "gruneisen_parameter": 2.05, "slope_cm-1_per_GPa": 3.1, "kinetic_energy_and_motion": "B 93%; stretches Co–B"}, {"frequency_cm-1": 500, "symmetry": "B3u", "allowed_in": "infrared", "gruneisen_parameter": 1.89, "slope_cm-1_per_GPa": 2.9, "kinetic_energy_and_motion": "B 97%; stretches Co–B"}, {"frequency_cm-1": 507, "symmetry": "Ag", "allowed_in": "Raman", "gruneisen_parameter": 2.01, "slope_cm-1_per_GPa": 3.1, "kinetic_energy_and_motion": "B 94%; stretches Co–B"}, {"frequency_cm-1": 519, "symmetry": "Ag", "allowed_in": "Raman", "gruneisen_parameter": 1.87, "slope_cm-1_per_GPa": 3.0, "kinetic_energy_and_motion": "B 94%; stretches Co–B"}, {"frequency_cm-1": 547, "symmetry": "B2g", "allowed_in": "Raman", "gruneisen_parameter": 1.71, "slope_cm-1_per_GPa": 2.9, "kinetic_energy_and_motion": "B 99%"}, {"frequency_cm-1": 557, "symmetry": "B1u", "allowed_in": "infrared", "gruneisen_parameter": 1.67, "slope_cm-1_per_GPa": 2.8, "kinetic_energy_and_motion": "B 97%"}, {"frequency_cm-1": 583, "symmetry": "B2u", "allowed_in": "infrared", "gruneisen_parameter": 1.72, "slope_cm-1_per_GPa": 3.1, "kinetic_energy_and_motion": "B 93%; stretches Co–B"}, {"frequency_cm-1": 594, "symmetry": "B3g", "allowed_in": "Raman", "gruneisen_parameter": 1.68, "slope_cm-1_per_GPa": 3.0, "kinetic_energy_and_motion": "B 96%; stretches Co–B"}, {"frequency_cm-1": 595, "symmetry": "Au", "allowed_in": "neither Raman nor infrared", "gruneisen_parameter": 1.68, "slope_cm-1_per_GPa": 3.0, "kinetic_energy_and_motion": "B 95%; stretches Co–B"}, {"frequency_cm-1": 597, "symmetry": "B1g", "allowed_in": "Raman", "gruneisen_parameter": 1.7, "slope_cm-1_per_GPa": 3.1, "kinetic_energy_and_motion": "B 92%; stretches Co–B"}], "bulk_modulus_GPa": 328, "percent_change_of_axes_for_1_percent_of_volume": {"a": 0.34, "b": 0.32, "c": 0.33}}, "structure": {"cell": {"a": 5.708, "b": 3.223, "c": 6.565}, "sites": [["Mo", "4c", 0.027, 0.25, 0.174], ["Co", "4c", 0.143, 0.25, 0.5577], ["B", "4c", 0.2732, 0.25, 0.8755]], "relaxed_in": "r²SCAN", "starting_structure": "a measured one from the Crystallography Open Database"}, "ground_state": {"method": "r²SCAN", "program": "dft", "energy_above_hull_meV_per_atom": 5, "magnetic_order": "none"}, "notes_on_the_results": {"notes": ["If it's really a metal, free electrons largely hide the infrared lines.", "A separate calculation of its harmonic spectrum, by frozen waves, found no imaginary mode at its own wavevectors."]}, "run_times": {"this_property": ["r²SCAN relaxation in a fixed cell, 6 runs (12 atoms, 720 k-points): from 9 s (3 steps) to 48 s (2 steps) on 16 vCPUs, summing to 2.3 min.", "r²SCAN DFPT Γ-point phonons with their ground state, 3 runs (12 atoms, 720 k-points): 18 to 33 min each on 16 vCPUs, summing to 70 min.", "Together these used 19 vCPU-hours."]}}